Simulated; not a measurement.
{"formula": "Hf2Ti3Sb2", "space_group": "C2/m", "property": "plasma frequency and Fermi velocity", "method": {"name": "r²SCAN", "program": "The DFT code and BoltzTraP2 26.3.1", "known_error": "In our tests on 28 metals, its plasma frequencies missed the measured ones by 13% in the median and were mostly too high, most of all in the magnets Fe and FeSn, at 1.7 and 2.6 times the measured."}, "notes": ["BoltzTraP2 interpolated the bands from 1123 irreducible k-points. The sums over the Fermi surface are at 300 K, without spin–orbit coupling. The plasma frequency is Drude's, unscreened. All electrons are taken to have one mean free path λ, which isn't calculated. Correlations that make electrons heavier are left out.", "These are the figures of the magnetic order that is given, and can change much with that order.", "The remaining notes are on the crystal's structure and ground state.", "r²SCAN can give a metal moments that are too large, or that the real one lacks, and can choose the wrong order."], "values": {"plasma_frequency_eV": 1.55, "rms_fermi_velocity_1e5_m_per_s": 1.98, "resistivity_times_mean_free_path_1e-16_ohm_m2": 44.1, "lowest_plasma_frequency_eV": 1.35, "highest_plasma_frequency_eV": 1.85, "resistivity_times_mean_free_path_along_best_axis_1e-16_ohm_m2": 32.3, "resistivity_times_mean_free_path_along_worst_axis_1e-16_ohm_m2": 55.9}, "structure": {"cell": {"a": 10.564, "b": 3.857, "c": 7.344, "beta": 108.27}, "sites": [["Hf", "4i", 0.4022, 0, 0.2573], ["Ti", "2a", 0, 0, 0], ["Ti", "4i", 0.1241, 0, 0.4413], ["Sb", "4i", 0.3209, 0, 0.807]], "relaxed_in": "r²SCAN", "starting_structure": "a calculated one from the Alexandria database"}, "ground_state": {"method": "r²SCAN", "program": "dft", "energy_above_hull_meV_per_atom": 68, "magnetic_order": "antiferromagnetic"}, "notes_on_the_results": {"notes": ["The plasma frequency is 1.85 eV at 8° from c, 1.39 at 8° from the normal to the bc plane and 1.35 along b, with a root mean square of 1.55. On their own k-mesh, these sums have 0.47 states per eV and atom at the Fermi level.", "The resistivity times λ is 32.3 × 10⁻¹⁶ Ω m² at 9° from the normal to the ab plane, 51.9 at 9° from a and 55.9 along b, with a harmonic mean of 44.1."]}, "run_times": {"this_property": ["r²SCAN single point with band energies, 6 runs (14 atoms, 336 k-points, spin-polarised): from 78 s (bands at 320 k-points) to 2.5 min (bands at 562 k-points) on 16 vCPUs (AMD EPYC), summing to 11 min.", "BoltzTraP2, band interpolation and Boltzmann transport, 3 runs (14 atoms, 14 bands): from 4 s (151 irreducible k-points) to 10 s (1,123 irreducible k-points) on 4 vCPUs (AMD EPYC), summing to 19 s.", "Together these used 2.9 vCPU-hours."]}}